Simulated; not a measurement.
{"formula": "TmPdSn", "space_group": "P-62m", "property": "phonon spectrum", "method": {"name": "harmonic phonons by finite displacements in r²SCAN", "program": "Our DFT code for the forces and phonopy 4.13 for the interpolation, with our own scripts for the force constants and sums", "known_error": "In our tests on crystals that r²SCAN makes metals without moments, the entropy at 298 K was typically 2% from the measured one and at worst 13% too low (13 crystals), the highest optical frequency at Γ, without any longitudinal shift, typically 4% and at worst 14% (14), and the zone's boundary wasn't tested."}, "notes": ["The force constants are from frozen waves at 6 distinct wavevectors, on a superlattice that is at least 14 Å across.", "The electrons are smeared by 0.15 eV, which weakens any anomaly that comes from the Fermi surface.", "The sums over the modes are given whether or not the crystal survives to each temperature, and leave out anharmonicity, thermal expansion and the electrons' part.", "The sums also lack the part of the 4f electrons that are held in the core.", "The k-points can move a metal's low modes far: in our tests a denser mesh raised one by half in one metal, and made a large imaginary one real in another.", "An instability that the Fermi surface causes between the calculated wavevectors could be missed, as could a weak one to a uniform strain.", "The Debye temperature is that of a Debye spectrum with the same mean frequency, and can lie far from the usual one, which rests on the sound waves.", "The dispersion's lines are in the reciprocal axes of the conventional cell, and run from Γ up to the wave that doubles the primitive cell. A point with * is interpolated, which is least sure for the lowest branches, and can make a real mode imaginary.", "Our tests of these vibrations against measurement had no crystal with a partly filled 4f shell in the core.", "The values leave out spin–orbit coupling.", "The remaining notes are on the crystal's structure and ground state.", "Tm is calculated as trivalent, with its 4f electrons held in the core, so their moment and levels are left out. Its PAW file is pslibrary's, regenerated with an added f projector that was set by agreement with VASP.", "The ground state's values with spin–orbit coupling are our DFT code's without it, plus the changes that VASP finds in r²SCAN, since our DFT code can't add it with our PAW files that hold 4f electrons in the core."], "caution": "The crystal's structure or ground state is in some doubt; see the notes after the results.", "structure": {"cell": {"a": 7.438, "c": 3.946}, "sites": [["Tm", "3f", 0.406, 0, 0], ["Pd", "1a", 0, 0, 0], ["Pd", "2d", "1/3", "2/3", 0.5], ["Sn", "3g", 0.7403, 0, 0.5]], "relaxed_in": "r²SCAN", "starting_structure": "a calculated one from the Materials Project"}, "values": {"has_imaginary_modes": false, "highest_frequency_cm-1": 201, "optical_frequencies_at_gamma_cm-1": [84, 84, 84, 84, 86, 86, 93, 95, 96, 96, 114, 117, 117, 126, 126, 132, 132, 149, 157, 157, 164, 169, 169, 190], "frequencies_at_zone_boundary_cm-1": {"A": [42, 76, 76, 76, 76, 79, 83, 83, 94, 94, 97, 101, 101, 104, 110, 113, 113, 126, 127, 144, 151, 151, 163, 163, 170, 170, 201], "L": [46, 53, 70, 78, 78, 79, 82, 86, 89, 90, 92, 94, 99, 101, 109, 112, 115, 134, 145, 147, 151, 155, 155, 157, 166, 169, 201], "M": [53, 54, 54, 60, 76, 84, 85, 89, 90, 90, 94, 103, 103, 103, 110, 112, 122, 126, 129, 134, 144, 151, 156, 166, 168, 170, 188]}, "dispersion_cm-1": {"(ζ, 0, 0)": {"ζ = 0": [0, 0, 0, 84, 84, 84, 84, 86, 86, 93, 95, 96, 96, 114, 117, 117, 126, 126, 132, 132, 149, 157, 157, 164, 169, 169, 190], "ζ = 1/4*": [28, 30, 50, 74, 77, 80, 84, 87, 90, 92, 95, 98, 100, 109, 116, 120, 126, 127, 128, 131, 147, 152, 157, 166, 168, 170, 189], "ζ = 1/2": [53, 54, 54, 60, 76, 84, 85, 89, 90, 90, 94, 103, 103, 103, 110, 112, 122, 126, 129, 134, 144, 151, 156, 166, 168, 170, 188]}, "(ζ, ζ, 0)": {"ζ = 0": [0, 0, 0, 84, 84, 84, 84, 86, 86, 93, 95, 96, 96, 114, 117, 117, 126, 126, 132, 132, 149, 157, 157, 164, 169, 169, 190], "ζ = 1/3*": [60, 60, 61, 63, 65, 65, 90, 90, 95, 97, 99, 102, 102, 103, 103, 116, 116, 126, 132, 132, 147, 147, 155, 168, 169, 169, 188], "ζ = 1/2": [53, 54, 54, 60, 76, 84, 85, 89, 90, 90, 94, 103, 103, 103, 110, 112, 122, 126, 129, 134, 144, 151, 156, 166, 168, 170, 188]}, "(0, 0, ζ)": {"ζ = 0": [0, 0, 0, 84, 84, 84, 84, 86, 86, 93, 95, 96, 96, 114, 117, 117, 126, 126, 132, 132, 149, 157, 157, 164, 169, 169, 190], "ζ = 1/4": [49, 49, 69, 74, 78, 78, 86, 86, 91, 96, 96, 98, 99, 106, 106, 117, 120, 120, 139, 152, 152, 155, 155, 158, 169, 169, 195], "ζ = 1/2": [42, 76, 76, 76, 76, 79, 83, 83, 94, 94, 97, 101, 101, 104, 110, 113, 113, 126, 127, 144, 151, 151, 163, 163, 170, 170, 201]}}, "density_of_states": {"bin_width_cm-1": 20, "percent_of_modes": [0, 1, 6, 14, 23, 18, 8, 16, 9, 3, 1]}, "mean_frequency_cm-1": 113, "mean_frequency_by_element_cm-1": {"Tm": 92, "Pd": 118, "Sn": 128}, "debye_temperature_of_the_mean_frequency_K": 216, "widest_gap_cm-1": 18, "branch_groups": [{"branches": 26, "range_cm-1": [0, 170], "kinetic_energy_percent": {"Tm": 35, "Sn": 33, "Pd": 32}}, {"branches": 1, "range_cm-1": [188, 201], "kinetic_energy_percent": {"Pd": 59, "Sn": 39}}], "zero_point_energy_meV_per_atom": 20.9, "vibrational_free_energy_meV_per_atom": {"50 K": 20, "100 K": 14, "200 K": -13, "298 K": -51, "600 K": -213, "1000 K": -487}, "vibrational_entropy_J_per_K_mol_atoms": {"50 K": 6.1, "100 K": 17.3, "200 K": 32.6, "298 K": 42.1, "600 K": 59.3, "1000 K": 72.0}, "isochoric_heat_capacity_J_per_K_mol_atoms": {"50 K": 11.8, "100 K": 19.9, "200 K": 23.5, "298 K": 24.3, "600 K": 24.8, "1000 K": 24.9}, "isochoric_specific_heat_at_298_K_J_per_g_K": 0.185, "mean_on_site_force_constant_N_per_m": {"Tm": 91, "Pd": 97, "Sn": 125}, "rms_displacement_along_one_axis_at_298_K_Å": {"Tm": 0.085, "Pd": 0.089, "Sn": 0.079}, "rms_displacement_along_one_axis_at_0_K_Å": {"Tm": 0.035, "Pd": 0.039, "Sn": 0.036}, "rms_displacement_by_axis_at_298_K_Å": {"Tm": {"c": 0.085, "perpendicular to c": 0.085}, "Pd": {"c": 0.102, "perpendicular to c": 0.082}, "Sn": {"c": 0.082, "perpendicular to c": 0.077}}}, "ground_state": {"method": "r²SCAN", "program": "our DFT code", "energy_above_hull_meV_per_atom": 0, "magnetic_order_without_4f_moments": "none"}, "notes_on_the_results": {"notes": ["The zone's boundary is listed only where a wave doubles the cell. The softest mode there has 69% of its kinetic energy on Pd and 31% on Tm. Pd moves furthest.", "The remaining notes are on the crystal's structure and ground state.", "Learned potentials relaxed some other structures of this formula and put them higher, and DFT didn't calculate them, so one may still be lower."]}, "run_times": {"this_property": ["Our DFT code, r²SCAN single point (9 atoms, 768 k-points): 1.8 min on 4 vCPUs (Intel Xeon).", "Our DFT code, r²SCAN single point, 39 runs: from 70 s (9 atoms, 768 k-points) to 16 min (36 atoms, 192 k-points) on 16 vCPUs (Intel Xeon), summing to 3.2 h.", "phonopy, phonon spectrum and thermal properties from given force constants (9 atoms): 2 s on 4 vCPUs (AMD EPYC).", "phonopy, phonon density of states from given force constants (9 atoms): 2 s on 4 vCPUs (AMD EPYC).", "phonopy, phonon dispersion from given force constants (9 atoms): 2 s on 4 vCPUs (AMD EPYC).", "Together these used 51 vCPU-hours."]}}